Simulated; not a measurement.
{"formula": "IrSn2", "space_group": "Fm-3m", "property": "a structure, formation energy and energy above competing phases from up to four learned potentials", "method": {"name": "a look by learned potentials, starting from the crystal as relaxed in r²SCAN", "program": "UPET 0.3.1; MACE 0.3.16; ASE 3.30", "run_in": "the learned potential PET-MAD", "as_run": ["Learned potentials relaxed the crystal again, with its symmetry kept, so the structure and all values here come from their relaxations and not from DFT's. They give no moments and no gap. This is PET-MAD's structure."], "in_general": "Up to four learned potentials, and not DFT, relax the crystal, its elements and its likeliest competing phases: PET-MAD 1.6 and PET-OMATPES, which learned r²SCAN, and PET-OMat and MACE-MPA-0, which learned PBE. The first that suits it gives the values. None has dispersion or tells magnetic orders apart. For nine in ten dense, nonmagnetic crystals, volume was within 1% of r²SCAN's, and energy above competing phases within 25 meV per atom. ASE relaxes each structure, and our own scripts compare their energies. A gas is taken as a solid, with a fixed correction to r²SCAN's gas in the potentials that learned that functional."}, "notes": ["potential | learned from | space group | volume (Å³ per atom) | formation energy (eV per atom) | height above the lowest mixture (meV per atom) | height above the formula's lowest other listed structure (meV per atom)", "Fixed settings of the potentials' relaxations of a crystal and its competing phases, unless a run says otherwise: BFGS moves the atoms and the cell together, in steps of up to 0.15 Å, until the forces are under 0.003 eV/Å or ten energies in a row lie within 0.04 meV per atom. It stops after 300 steps, or fewer in a cell of over 20 atoms, and has then settled only if its energy moved by under 2 meV per atom in the last fifth of those steps."], "structure": {"cell": {"a": 6.367}, "sites": [["Ir", "4a", 0, 0, 0], ["Sn", "8c", 0.25, 0.25, 0.25]], "relaxed_in": "r²SCAN", "starting_structure": "a measured one from the Crystallography Open Database"}, "values": {"volume_in_a_learned_potential_at_its_own_relaxed_structure_in_Å³_per_atom": 21.57, "formation_energy_in_a_learned_potential_at_its_own_relaxed_structures_in_eV_per_atom": -0.289, "energy_above_competing_phases_in_a_learned_potential_at_its_own_relaxed_structures_in_meV_per_atom": -40}, "notes_on_the_results": {"notes": ["Learned potentials relaxed the crystal again, with its symmetry kept, so the structure and all values here come from their relaxations and not from DFT's. They give no moments and no gap. This is PET-MAD's structure.", "Relaxed IrSn₂: space group Fm-3m, 3 atoms in the primitive cell, 21.57 Å³ per atom, 11.03 g/cm³", "{\"group\": \"Fm-3m\", \"cell\": {\"a\": 6.373}, \"sites\": [[\"Ir\", \"4a\", 0, 0, 0], [\"Sn\", \"8c\", 0.25, 0.25, 0.25]]}", "Neighbours: Ir has 8 Sn at 2.76 Å [cube]. Sn has 4 Ir at 2.76 Å and 6 Sn at 3.19 Å.", "PET-MAD | r²SCAN | Fm-3m | 21.57 | −0.289 | −40 | −43", "PET-OMATPES | r²SCAN | Fm-3m | 21.50 | −0.310 | −40 | −21", "PET-OMat | PBE | Fm-3m | 22.17 | −0.293 | −14 | −18", "MACE-MPA-0 | PBE | Fm-3m | 21.81 | −0.294 | −13 | −7", "Each potential's energies are on its own scale. It relaxed the elements too, and the listed phases that were likeliest to compete: 6 compounds of other formulas and one other structure of this formula. In PET-MAD the energy above these competing phases is −40 meV per atom, which is the height above the mixture.", "In each potential, the lowest mixture is 71% Ir₃Sn₇ (from the Materials Project, space group Im-3m) and 29% Ir₅Sn₇ (from the Materials Project, space group I4mm), by atoms. In each potential, the formula's lowest other listed structure is IrSn₂ (structure by analogy, space group Cmce).", "Relaxing the crystal took 2 steps in PET-MAD, 2 steps in PET-OMATPES (from PET-MAD's result), 3 steps in PET-OMat and 3 steps in MACE-MPA-0."]}, "run_times": {"this_calculation": ["The learned potentials MACE-MPA-0, PET-MAD, PET-OMat and PET-OMATPES, relaxation in each, 12 runs: from 12 s (3 atoms) to 24 s (10 atoms) on 4 vCPUs, summing to 4.0 min."]}}